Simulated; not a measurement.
{"series": "Ions by the loss of SH from Se(SH)X, in the gas", "what_changes": "the ligand X", "about": "These values are gathered from the members' own records, and the series may have further members that aren't given here. A pair of members is compared in the methods that have both. The methods disagree on it if two put it in opposite orders, each by more than any stated margin, and it's otherwise too close to tell if one is within that margin. Signs are counted likewise. A percentage is null where the mean size is within the margin. Agreement between methods doesn't show that they're right.", "quantities": [{"quantity": "the threshold at 0 K of dissociative attachment, with the electron on what is lost, in eV", "methods_and_checks": ["A threshold is the least energy that an electron has to bring for the parts at rest, with no barrier or resonance calculated, and a negative one means that the step gives out energy. Single points in PySCF, in a triple-zeta basis with diffuse functions (quadruple zeta for CCSD(T)), on ωB97X-D3(BJ) structures, with a shared spin–orbit shift and, unless the value is vertical, zero-point energy. A member may never have been made. Each ion has the lowest form that any start reached. Other isomers weren't searched for, and may lie lower. Thresholds of attachment aren't checked against measurements."], "members": [{"member": "e⁻ + SeH(SH) → SeH + SH⁻ (X = H)", "ωB97M-V": 0.05, "PBE0-D3(BJ)": 0.21, "r²SCAN-D4": 0.13, "B2GP-PLYP-D3(BJ)": 0.09, "CCSD(T)": 0.05}, {"member": "e⁻ + SeMe(SH) → SeMe + SH⁻ (X = Me)", "ωB97M-V": 0.1, "PBE0-D3(BJ)": 0.24, "r²SCAN-D4": 0.17, "B2GP-PLYP-D3(BJ)": 0.16, "CCSD(T)": 0.12}, {"member": "e⁻ + SeCl(SH) → SeCl + SH⁻ (X = Cl)", "ωB97M-V": 0.08, "PBE0-D3(BJ)": 0.25, "r²SCAN-D4": 0.2, "B2GP-PLYP-D3(BJ)": 0.15, "CCSD(T)": 0.1}, {"member": "e⁻ + Se(SH)2 → Se(SH) + SH⁻ (X = SH, sulfanyl)", "ωB97M-V": -0.13, "PBE0-D3(BJ)": -0.01, "r²SCAN-D4": -0.1, "B2GP-PLYP-D3(BJ)": -0.08, "CCSD(T)": -0.13}], "agreement": {"margin": 0.05, "all methods": {"on_each_member's_sign": {"agree": 2, "disagree": 0, "too_close_to_tell": 2}, "on_each_pair's_order": {"agree": 3, "disagree": 0, "too_close_to_tell": 3}}, "PBE0-D3(BJ) against ωB97M-V": {"on_each_member's_sign": {"agree": 2, "disagree": 0, "too_close_to_tell": 2}, "on_each_pair's_order": {"agree": 3, "disagree": 0, "too_close_to_tell": 3}, "mean_difference": 0.147, "mean_absolute_difference_as_percent_of_the_mean_size": 163.9, "mean_absolute_difference_in_changes_between_members_as_percent_of_their_mean_size": 23.6}, "r²SCAN-D4 against ωB97M-V": {"on_each_member's_sign": {"agree": 3, "disagree": 0, "too_close_to_tell": 1}, "on_each_pair's_order": {"agree": 3, "disagree": 0, "too_close_to_tell": 3}, "mean_difference": 0.075, "mean_absolute_difference_as_percent_of_the_mean_size": 83.3, "mean_absolute_difference_in_changes_between_members_as_percent_of_their_mean_size": 38.9}, "B2GP-PLYP-D3(BJ) against ωB97M-V": {"on_each_member's_sign": {"agree": 3, "disagree": 0, "too_close_to_tell": 1}, "on_each_pair's_order": {"agree": 3, "disagree": 0, "too_close_to_tell": 3}, "mean_difference": 0.055, "mean_absolute_difference_as_percent_of_the_mean_size": 61.1, "mean_absolute_difference_in_changes_between_members_as_percent_of_their_mean_size": 13.9}, "CCSD(T) against ωB97M-V": {"on_each_member's_sign": {"agree": 3, "disagree": 0, "too_close_to_tell": 1}, "on_each_pair's_order": {"agree": 3, "disagree": 0, "too_close_to_tell": 3}, "mean_difference": 0.01, "mean_absolute_difference_as_percent_of_the_mean_size": 11.1, "mean_absolute_difference_in_changes_between_members_as_percent_of_their_mean_size": 11.1}}}, {"quantity": "the threshold at 0 K of dissociative ionisation, in eV", "methods_and_checks": ["A threshold is the least energy that an electron has to bring for the parts at rest, with no barrier or resonance calculated, and a negative one means that the step gives out energy. Single points in PySCF, in a triple-zeta basis with diffuse functions (quadruple zeta for CCSD(T)), on ωB97X-D3(BJ) structures, with a shared spin–orbit shift and, unless the value is vertical, zero-point energy. A member may never have been made. Each ion has the lowest form that any start reached. Other isomers weren't searched for, and may lie lower. The check that follows covers only the members that are marked as within it. On 16 measured thresholds of dissociative ionisation (of halomethanes, three hydrides and three carbonyls), ωB97M-V is off by a mean of 0.25 eV (2.1%), which passes the limit of 3% that was set beforehand, as do its trends."], "members": [{"member": "e⁻ + SeH(SH) → SeH⁺ + SH + 2 e⁻ (X = H)", "ωB97M-V": 12.09, "PBE0-D3(BJ)": 12.18, "r²SCAN-D4": 12.15, "B2GP-PLYP-D3(BJ)": 11.99, "CCSD(T)": 12.04}, {"member": "e⁻ + SeMe(SH) → SeMe⁺ + SH + 2 e⁻ (X = Me)", "ωB97M-V": 11.21, "PBE0-D3(BJ)": 11.24, "r²SCAN-D4": 11.19, "B2GP-PLYP-D3(BJ)": 11.15, "CCSD(T)": 11.22}, {"member": "e⁻ + SeCl(SH) → SeCl⁺ + SH + 2 e⁻ (X = Cl)", "ωB97M-V": 11.68, "PBE0-D3(BJ)": 11.72, "r²SCAN-D4": 11.65, "B2GP-PLYP-D3(BJ)": 11.6, "CCSD(T)": 11.68}, {"member": "e⁻ + Se(SH)2 → Se(SH)⁺ + SH + 2 e⁻ (X = SH, sulfanyl)", "note": "The methods disagree on the spin of Se(SH)⁺: the singlet is lower in ωB97M-V, by up to 0.02 eV. The relaxed Se(SH)⁺ is taken as the triplet in every method.", "ωB97M-V": 11.22, "PBE0-D3(BJ)": 11.24, "r²SCAN-D4": 11.15, "B2GP-PLYP-D3(BJ)": 11.13, "CCSD(T)": 11.23}], "agreement": {"margin": 0.05, "all methods": {"on_each_member's_sign": {"agree": 4, "disagree": 0}, "on_each_pair's_order": {"agree": 5, "disagree": 0, "too_close_to_tell": 1}}, "PBE0-D3(BJ) against ωB97M-V": {"on_each_member's_sign": {"agree": 4, "disagree": 0}, "on_each_pair's_order": {"agree": 5, "disagree": 0, "too_close_to_tell": 1}, "mean_difference": 0.045, "mean_absolute_difference_as_percent_of_the_mean_size": 0.4, "mean_absolute_difference_in_changes_between_members_as_percent_of_their_mean_size": 7.1}, "r²SCAN-D4 against ωB97M-V": {"on_each_member's_sign": {"agree": 4, "disagree": 0}, "on_each_pair's_order": {"agree": 5, "disagree": 0, "too_close_to_tell": 1}, "mean_difference": -0.015, "mean_absolute_difference_as_percent_of_the_mean_size": 0.4, "mean_absolute_difference_in_changes_between_members_as_percent_of_their_mean_size": 12.9}, "B2GP-PLYP-D3(BJ) against ωB97M-V": {"on_each_member's_sign": {"agree": 4, "disagree": 0}, "on_each_pair's_order": {"agree": 5, "disagree": 0, "too_close_to_tell": 1}, "mean_difference": -0.0825, "mean_absolute_difference_as_percent_of_the_mean_size": 0.7, "mean_absolute_difference_in_changes_between_members_as_percent_of_their_mean_size": 4.2}, "CCSD(T) against ωB97M-V": {"on_each_member's_sign": {"agree": 4, "disagree": 0}, "on_each_pair's_order": {"agree": 5, "disagree": 0, "too_close_to_tell": 1}, "mean_difference": -0.0075, "mean_absolute_difference_as_percent_of_the_mean_size": 0.2, "mean_absolute_difference_in_changes_between_members_as_percent_of_their_mean_size": 6.1}}}, {"quantity": "the threshold at 0 K of dissociative attachment, with the electron on what remains, in eV", "methods_and_checks": ["A threshold is the least energy that an electron has to bring for the parts at rest, with no barrier or resonance calculated, and a negative one means that the step gives out energy. Single points in PySCF, in a triple-zeta basis with diffuse functions (quadruple zeta for CCSD(T)), on ωB97X-D3(BJ) structures, with a shared spin–orbit shift and, unless the value is vertical, zero-point energy. A member may never have been made. Each ion has the lowest form that any start reached. Other isomers weren't searched for, and may lie lower. Thresholds of attachment aren't checked against measurements."], "members": [{"member": "e⁻ + SeH(SH) → SeH⁻ + SH (X = H)", "ωB97M-V": 0.25, "PBE0-D3(BJ)": 0.31, "r²SCAN-D4": 0.22, "B2GP-PLYP-D3(BJ)": 0.2, "CCSD(T)": 0.17}, {"member": "e⁻ + SeMe(SH) → SeMe⁻ + SH (X = Me)", "ωB97M-V": 0.71, "PBE0-D3(BJ)": 0.8, "r²SCAN-D4": 0.72, "B2GP-PLYP-D3(BJ)": 0.68, "CCSD(T)": 0.64}, {"member": "e⁻ + SeCl(SH) → SeCl⁻ + SH (X = Cl)", "ωB97M-V": -0.04, "PBE0-D3(BJ)": 0.1, "r²SCAN-D4": 0.07, "B2GP-PLYP-D3(BJ)": -0.05, "CCSD(T)": -0.09}, {"member": "e⁻ + Se(SH)2 → Se(SH)⁻ + SH (X = SH, sulfanyl)", "ωB97M-V": 0.21, "PBE0-D3(BJ)": 0.33, "r²SCAN-D4": 0.28, "B2GP-PLYP-D3(BJ)": 0.2, "CCSD(T)": 0.14}], "agreement": {"margin": 0.05, "all methods": {"on_each_member's_sign": {"agree": 3, "disagree": 1}, "on_each_pair's_order": {"agree": 5, "disagree": 0, "too_close_to_tell": 1}}, "PBE0-D3(BJ) against ωB97M-V": {"on_each_member's_sign": {"agree": 3, "disagree": 0, "too_close_to_tell": 1}, "on_each_pair's_order": {"agree": 5, "disagree": 0, "too_close_to_tell": 1}, "mean_difference": 0.103, "mean_absolute_difference_as_percent_of_the_mean_size": 33.9, "mean_absolute_difference_in_changes_between_members_as_percent_of_their_mean_size": 11.8}, "r²SCAN-D4 against ωB97M-V": {"on_each_member's_sign": {"agree": 3, "disagree": 0, "too_close_to_tell": 1}, "on_each_pair's_order": {"agree": 5, "disagree": 0, "too_close_to_tell": 1}, "mean_difference": 0.04, "mean_absolute_difference_as_percent_of_the_mean_size": 18.2, "mean_absolute_difference_in_changes_between_members_as_percent_of_their_mean_size": 21.0}, "B2GP-PLYP-D3(BJ) against ωB97M-V": {"on_each_member's_sign": {"agree": 3, "disagree": 0, "too_close_to_tell": 1}, "on_each_pair's_order": {"agree": 5, "disagree": 0, "too_close_to_tell": 1}, "mean_difference": -0.025, "mean_absolute_difference_as_percent_of_the_mean_size": 8.3, "mean_absolute_difference_in_changes_between_members_as_percent_of_their_mean_size": 6.1}, "CCSD(T) against ωB97M-V": {"on_each_member's_sign": {"agree": 3, "disagree": 0, "too_close_to_tell": 1}, "on_each_pair's_order": {"agree": 5, "disagree": 0, "too_close_to_tell": 1}, "mean_difference": -0.0675, "mean_absolute_difference_as_percent_of_the_mean_size": 22.3, "mean_absolute_difference_in_changes_between_members_as_percent_of_their_mean_size": 3.9}}}]}